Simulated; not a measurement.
{"formula": "Am4Pd3Cu", "space_group": "Pmm2", "property": "plasma frequency and Fermi velocity", "method": {"name": "r²SCAN", "program": "The DFT code and BoltzTraP2 26.3.1", "known_error": "In our tests on 28 metals, its plasma frequencies missed the measured ones by 13% in the median and were mostly too high, most of all in the magnets Fe and FeSn, at 1.7 and 2.6 times the measured."}, "notes": ["BoltzTraP2 interpolated the bands from 480 irreducible k-points. The sums over the Fermi surface are at 300 K, without spin–orbit coupling. The plasma frequency is Drude's, unscreened. All electrons are taken to have one mean free path λ, which isn't calculated. Correlations that make electrons heavier are left out.", "In reality an actinide's 5f bands are much changed by spin–orbit coupling and by correlation, which are left out, so these figures are only a rough guide wherever those bands reach the Fermi level.", "These are the figures of the magnetic order that is given, and can change much with that order.", "The remaining notes are on the crystal's structure and ground state.", "One compound that might be among its lowest competing phases, Am₁₀Pd₂₁ (structure by analogy, space group C2/m, with 62 atoms in its primitive cell), went uncalculated, so the energy above the hull may be too low.", "Nearly all the compounds of Am from which the hull is built are copies of like elements' compounds, so a missing competing phase is likelier than usual.", "A partly filled 5f shell has several states in r²SCAN, and a calculation can end in one that is up to 0.1 eV per atom above the lowest, with another gap and another ranking of the magnetic orders. In our tests, r²SCAN's volumes for metals with moments on americium ran from 4 to 15% too large. In our tests against measurement, r²SCAN bound trivalent americium too weakly, by about 0.8 eV for each Am atom, and tetravalent by 0.4. So it can make americium divalent where it really isn't.", "The ground state's moments on americium are the spins alone, without the orbital moments that spin–orbit coupling brings. In trivalent americium, the usual kind, the orbital moment cancels the spin, so americium may really have no moment.", "DFT can miss strong correlation in the 5f bands of americium, so the real states at the Fermi level may be quite different.", "r²SCAN can give a metal moments that are too large, or that the real one lacks, and can choose the wrong order."], "caution": "The crystal's structure or ground state is in some doubt; see the notes after the results.", "values": {"plasma_frequency_eV": 3.07, "rms_fermi_velocity_1e5_m_per_s": 4.01, "resistivity_times_mean_free_path_1e-16_ohm_m2": 23.3, "lowest_plasma_frequency_eV": 2.91, "highest_plasma_frequency_eV": 3.16, "resistivity_times_mean_free_path_along_best_axis_1e-16_ohm_m2": 21.9, "resistivity_times_mean_free_path_along_worst_axis_1e-16_ohm_m2": 26.0, "spin_polarisation_of_current_percent": -24}, "structure": {"cell": {"a": 4.036, "b": 4.298, "c": 10.958}, "sites": [["Am", "1a", 0, 0, 0], ["Am", "1b", 0, 0.5, 0.285], ["Am", "1c", 0.5, 0, 0.4998], ["Am", "1d", 0.5, 0.5, 0.7865], ["Pd", "1a", 0, 0, 0.724], ["Pd", "1b", 0, 0.5, 0.5616], ["Pd", "1c", 0.5, 0, 0.2115], ["Cu", "1d", 0.5, 0.5, 0.0747]], "relaxed_in": "r²SCAN", "starting_structure": "a guess, made by putting other elements into another crystal's structure, with its cell estimated from like compounds, by learned potentials and a fit to DFT's volumes"}, "ground_state": {"method": "r²SCAN", "program": "dft", "energy_above_hull_meV_per_atom": 10, "magnetic_order": "ferromagnetic", "kind_of_order_is_decided_in_this_method": false}, "notes_on_the_results": {"notes": ["The plasma frequency is 3.16 eV along b, 3.12 along a and 2.91 along c, with a root mean square of 3.07.", "The resistivity times λ is 21.9 × 10⁻¹⁶ Ω m² along b, 22.4 along a and 26.0 along c, with a harmonic mean of 23.3.", "The mean plasma frequency is 1.90 eV for the majority spin and 2.41 eV for the minority spin, which add in squares. In these sums the two spins have 0.37 and 0.16 states per eV and atom, with root-mean-square velocities of 2.96 and 5.76 × 10⁵ m/s. With one relaxation time, the current's spin polarisation is 24%, in favour of the minority spin.", "The remaining notes are on the crystal's structure and ground state.", "The magnetic order is undecided, since the lowest states are too close to rank with confidence.", "Spin–orbit coupling takes the ground state's density of states at the Fermi level from 0.58 to 1.09 per eV per atom. So large a change may come from a sharp peak, and is then unreliable."]}, "run_times": {"this_property": ["r²SCAN single point with band energies, 6 runs (8 atoms, 480 k-points, spin-polarised): from 2.5 min (bands at 320 k-points) to 6.0 min (bands at 240 k-points) on 16 vCPUs, summing to 24 min.", "BoltzTraP2, band interpolation and Boltzmann transport, 3 runs (8 atoms): from 12 s (24 bands, 480 irreducible k-points) to 17 s (23 bands, 82 irreducible k-points) on 4 vCPUs (AMD EPYC), summing to 44 s.", "Together these used 6.4 vCPU-hours."]}}